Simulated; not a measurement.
{"formula": "Ba2CdBi2", "space_group": "Ibam", "property": "orbital make-up of the electronic states", "method": {"name": "r²SCAN+rVV10, with Löwdin's projections of the states", "program": "our DFT code", "known_error": "In our tests on 61 crystals, our DFT code and VASP agreed within 0.05 eV on a centre and 1 point on a share nine times in ten, but another choice of orbitals often changes a share by 10 to 60% of itself, and typically moves a centre by 0.1 eV, or by 0.3 for an early metal's d and 0.7 for a metal's p."}, "notes": ["Our DFT code projects the states on free atoms' orbitals, made orthogonal by Löwdin's method, and our own script averages over energy, so counts and shares are approximate.", "A shell's centre is the mean energy of the middle 80% of its filled states, over all its element's atoms, and its marks are the means around their 10% and 90% points. Its count includes its share of the bonds, so a formally empty shell has one too.", "In our tests against measurement (in arXiv:1505.05245 and arXiv:2007.11150), r²SCAN put the d states of Zn and Cd 1.6 to 3.2 eV too high.", "Energies are from the valence-band top, and states are counted down to −17 eV. A shell may have gaps between its marks, so its centre is a mean and needn't be a level. Weight in a distant band can pull a mark far out, and the centre too.", "The shares of the highest filled and the lowest empty state are means over any states that are degenerate with them. Those within 0.3 eV can differ, since a flatter band nearby can outweigh that state.", "The rest of the states lies in shells that aren't named, such as most elements' outer s, or in no orbital, as between the atoms. Most metals' empty p shells aren't projected on, so their neighbours' counts and shares take in part of that weight.", "The empty d shell of Ba is projected on for the shares, and not for the counts.", "The d shell of Ba is wide enough to take in part of the neighbours' states, so its weight in the filled states can be too high.", "These states are calculated without spin–orbit coupling, which would split Ba 5p and Bi 6p, and could mix or swap the make-up of the band edges.", "The remaining notes are on the crystal's structure and ground state.", "Without spin–orbit coupling, the gap in r²SCAN+rVV10 of a compound of Pb, Bi or Po can be far wider than the real one, as it is in PbTe and Bi₂Te₃.", "With spin–orbit coupling a gap in r²SCAN+rVV10 is usually too narrow, so it needn't be nearer the real one than the gap without."], "structure": {"cell": {"a": 7.447, "b": 14.585, "c": 7.24}, "sites": [["Ba", "8j", 0.2031, 0.3636, 0], ["Cd", "4a", 0, 0, 0.25], ["Bi", "8j", 0.2203, 0.1179, 0]], "relaxed_in": "r²SCAN+rVV10", "starting_structure": "a guess, made by putting other elements into another crystal's structure, and relaxing or resizing it with learned potentials"}, "values": {"filled_shells": {"Ba 5p": {"electrons_per_atom": 6.0, "centre_eV": -13.95, "lower_mark_eV": -14.1, "upper_mark_eV": -13.8}, "Cd 4d": {"electrons_per_atom": 10.0, "centre_eV": -9.11, "lower_mark_eV": -9.6, "upper_mark_eV": -8.9}, "Bi 6s": {"electrons_per_atom": 1.9, "centre_eV": -10.3, "lower_mark_eV": -10.8, "upper_mark_eV": -8.2}, "Bi 6p": {"electrons_per_atom": 4.8, "centre_eV": -1.55, "lower_mark_eV": -3.5, "upper_mark_eV": -0.6}}, "shares_within_0.3_eV_of_the_valence_band_top_percent": {"Bi 6p": 85, "Ba 5d": 10, "Cd 4d": 1, "the rest": 3}, "shares_within_0.3_eV_of_the_conduction_band_bottom_percent": {"Ba 5d": 54, "Bi 6p": 27, "the rest": 18}, "shares_of_the_highest_filled_state_percent": {"Bi 6p": 94, "Ba 5d": 2, "Cd 4d": 1, "the rest": 3}, "shares_of_the_lowest_empty_state_percent": {"Ba 5d": 56, "Bi 6p": 31, "the rest": 13}}, "ground_state": {"method": "r²SCAN+rVV10", "program": "our DFT code", "energy_above_hull_meV_per_atom": 6, "magnetic_order": "none"}, "notes_on_the_results": {"notes": ["The highest energy at which Ba 5p holds most of the states is −13.81 eV, and the next band begins 2.95 eV above that.", "The remaining notes are on the crystal's structure and ground state.", "The crystal lies 6 meV per atom above another structure of this formula, one built by analogy with a form of Ba₂CdAs₂, in space group Cmc2_1.", "Spin–orbit coupling takes the ground state's density of states at the Fermi level from 0.00 to 0.06 per eV per atom."]}, "run_times": {"this_property": ["Our DFT code, r²SCAN+rVV10 single point with density of states, 2 runs (10 atoms, 5×5×5 k-mesh, 9×9×9 k-mesh for the density of states): 52 to 68 s each on 16 vCPUs (Intel Xeon).", "Of these, the runs added for the analysis of the shells (methods run: r²SCAN+rVV10) used 14 vCPU-minutes.", "Of these, the runs added for the analysis of the band edges (methods run: r²SCAN+rVV10) used 18 vCPU-minutes.", "A calculation may also rest on runs that weren't added for it."]}}